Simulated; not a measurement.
{"formula": "BaS", "space_group": "P6_3/mmc", "property": "relaxed structure and formation energy", "method": {"name": "r²SCAN+rVV10", "program": "dft"}, "notes": ["A learned potential took the relaxation's first steps, and DFT finished it. No distortion of lower symmetry was looked for, except any that an order of spins or orbitals brings, so the crystal may be unstable against one.", "The hull is built from a list of measured and predicted phases of these elements, in the same method. Most of those were relaxed by a learned potential and then loosely by DFT, which in a few left the potential's cell as it was.", "The formation energy is relative to bcc Ba and orthorhombic S₈.", "The gap in r²SCAN+rVV10 is typically 20 to 30% too narrow, by our tests."], "values": {"formation_energy_eV_per_atom": -2.385, "energy_above_hull_meV_per_atom": 64, "cohesive_energy_eV_per_atom": 5.04, "band_gap_eV": 2.21, "gap_is_direct": false, "least_direct_gap_eV": 2.5, "density_g_per_cm3": 4.38, "volume_Å3_per_atom": 32.1, "magnetic_order": "none", "dimensions_of_bonding": 3, "is_polar": false, "nearest_neighbours_Å": {"Ba–S": 3.18}, "neighbours": {"Ba": "6 S at 3.18 Å [BaS₆ trigonal prism]", "S": "6 Ba at 3.18 Å"}, "lowest_mixture_of_other_formulas": [{"formula": "Ba6S5", "space_group": "C2/m", "share_of_atoms": 0.688, "formation_energy_eV_per_atom": -2.197, "structure_is_from": "Alexandria"}, {"formula": "Ba2S3", "space_group": "I4_1md", "share_of_atoms": 0.312, "formation_energy_eV_per_atom": -1.958, "structure_is_from": "the Materials Project"}], "energy_above_that_mixture_meV_per_atom": -263}, "measured": ["Measured on BaS (Fm-3m): band gap 4.0 eV.", "Measured on BaS (rock salt, Fm-3m): band gap 3.78 eV (indirect).", "Measured on BaS (Fm-3m): cohesive energy 218 kcal/mol.", "Measured on BaS (rock salt, Fm-3m): cohesive energy 214.6 kcal/mol.", "Measured on BaS (Fm-3m): cohesive energy 4.7 eV per atom (from formation heats).", "Measured on BaS (cubic, Fm-3m): density 4.3 g/cm³ (293 K).", "Measured on BaS (Fm-3m): density 4.25 g/cm³.", "Measured on BaS (cubic, Fm-3m): density 4.25 g/cm³ (298 K).", "Measured on BaS (Fm-3m): formation enthalpy -110 kcal/mol (298 K).", "Measured on BaS (Fm-3m): formation enthalpy -465 kJ/mol (293 K).", "Measured on BaS (NaCl type, Fm-3m): formation enthalpy -443.5 kJ/mol, or -2.298 eV/atom (298 K).", "Measured on BaS (NaCl type, Fm-3m): smallest direct gap 3.94 eV (single crystal, 2 K, direct gap at X point).", "Measured on BaS (phase not stated): smallest direct gap 3.94 eV (2 K, at X).", "Measured on BaS (Fm-3m): volume 32.58 Å³/atom (diffraction)."], "structure": {"cell": {"a": 4.376, "c": 7.742}, "sites": [["Ba", "2c", "1/3", "2/3", 0.25], ["S", "2a", 0, 0, 0]], "relaxed_in": "r²SCAN+rVV10", "before_relaxation": {"source": "a calculated one from the Open Quantum Materials Database", "space_group": "P6_3/mmc", "cell": {"a": 4.416, "c": 7.799}, "sites": [["Ba", "2c", "1/3", "2/3", 0.25], ["S", "2a", 0, 0, 0]]}}, "notes_on_the_results": {"notes": ["Through its 6 S, Ba shares edges with 12 Ba, and corners with 6 Ba (Ba–S–Ba 180°).", "The crystal lies 64 meV per atom above another structure of this formula, a measured one (COD 9008600) in space group Fm-3m. That structure has a formation energy of −2.448 eV per atom and 32.5 Å³ per atom, and is listed with 2 atoms in its primitive cell. On its own mesh of k-points, that structure's gap is 2.5 eV in r²SCAN+rVV10.", "No moments survive from a start with parallel spins.", "The band gap is indirect, from Γ to M. The least direct gap lies at M."], "on_the_method": {"known_error": "On compounds with a large volume per atom in our tests, it missed measured formation enthalpies by 0.06 eV per atom and volumes by 1.7% on average. Its competing phases and elements may have used any of our builds. Put on one zero, their energies agreed within 0.13 meV per atom in nine of ten, but about one magnetic run in fifty ended in another state."}}, "run_times": {"relaxation_and_ground_state": ["The learned potential PET-MAD, first guess at the structure, which DFT may not use (4 atoms): 15 s on 4 vCPUs (AMD EPYC).", "r²SCAN+rVV10 single point, 2 runs (4 atoms): 6 s (81 k-points, spin-polarised) and 6 s (405 k-points) on 4 vCPUs (AMD EPYC).", "r²SCAN+rVV10 relaxation (4 atoms, 81 k-points, 5 steps): 8 s on 4 vCPUs (AMD EPYC).", "r²SCAN+rVV10 single point with band energies, 2 runs (4 atoms, 81 k-points): 5 s (bands at 65 k-points) and 5 s (bands at 8 k-points) on 4 vCPUs (AMD EPYC).", "Together these used 3.0 vCPU-minutes."]}}